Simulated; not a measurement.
{"formula": "Ca4LaO(BO3)3", "space_group": "Cm", "property": "Raman spectrum", "method": {"name": "harmonic modes at Γ, from force constants, Born charges and Raman tensors by perturbation theory in r²SCAN, with Placzek's formula for a powder's areas at 532 nm and 300 K, off resonance", "program": "The DFT code, with our own scripts for the modes, their symmetries and their areas", "known_error": "In our tests on 40 insulators, half of 110 measured Raman lines were met within 1.4%, and nine in ten within 7%; the line of largest area was the one that is measured strongest in 8 of 10 crystals (whose spectra we took from memory), and no efficiency was set against a measured one."}, "notes": ["Strongest means of largest area. Widths aren't calculated, and a narrow line may stand taller.", "Only a few kinds of bond are examined in naming a mode's motion, so it may also stretch others.", "Stability away from Γ wasn't calculated.", "The remaining notes are on the crystal's structure and ground state.", "The gap in r²SCAN is typically 20 to 30% too narrow, by our tests."], "caution": "Some of these results are doubtful; see the notes after them.", "structure": {"cell": {"a": 8.147, "b": 16.047, "c": 3.628, "beta": 101.4}, "sites": [["Ca", "4b", 0, 0.1144, 0], ["Ca", "4b", 0.1287, 0.3186, 0.3381], ["La", "2a", 0.3532, 0, 0.6652], ["B", "2a", 0.7412, 0, 0.3764], ["B", "4b", 0.3128, 0.1958, 0.7578], ["O", "2a", 0.1734, 0, 0.0818], ["O", "2a", 0.5683, 0, 0.279], ["O", "4b", 0.1601, 0.1687, 0.5588], ["O", "4b", 0.322, 0.2707, 0.9453], ["O", "4b", 0.326, 0.4252, 0.4247], ["O", "4b", 0.4554, 0.1485, 0.7631]], "relaxed_in": "r²SCAN", "starting_structure": "a measured one from the Crystallography Open Database"}, "values": {"lines_allowed_by_symmetry": 51, "strongest_line_cm-1": 345, "strongest_line_percent_of_area": 15, "strongest_line_efficiency_1e-9_per_cm_per_sr": 14, "total_efficiency_1e-9_per_cm_per_sr": 98, "lines": [{"frequency_cm-1": 23, "symmetry": "A″", "area_percent_of_strongest": null, "kinetic_energy_and_motion": "O 52%, Ca 26%, La 22%"}, {"frequency_cm-1": 98, "symmetry": "A′", "area_percent_of_strongest": 9, "kinetic_energy_and_motion": "La 60%, O 20%, Ca 17%"}, {"frequency_cm-1": 100, "symmetry": "A″", "area_percent_of_strongest": 14, "kinetic_energy_and_motion": "Ca 50%, O 48%"}, {"frequency_cm-1": 109, "symmetry": "A′", "area_percent_of_strongest": 28, "kinetic_energy_and_motion": "Ca 55%, O 40%"}, {"frequency_cm-1": 118, "symmetry": "A″", "area_percent_of_strongest": 9, "kinetic_energy_and_motion": "Ca 51%, O 43%"}, {"frequency_cm-1": 130, "symmetry": "A′", "area_percent_of_strongest": 15, "kinetic_energy_and_motion": "O 39%, La 35%, Ca 20%"}, {"frequency_cm-1": 136, "symmetry": "A″", "area_percent_of_strongest": 12, "kinetic_energy_and_motion": "Ca 59%, O 32%"}, {"frequency_cm-1": 147, "symmetry": "A′", "area_percent_of_strongest": 8, "kinetic_energy_and_motion": "Ca 67%, La 16%, O 15%"}, {"frequency_cm-1": 163, "symmetry": "A″", "area_percent_of_strongest": 3, "kinetic_energy_and_motion": "O 38%, Ca 35%, La 24%"}, {"frequency_cm-1": 176, "symmetry": "A′", "area_percent_of_strongest": 18, "kinetic_energy_and_motion": "O 69%, Ca 27%"}, {"frequency_cm-1": 196, "symmetry": "A″", "area_percent_of_strongest": 5, "kinetic_energy_and_motion": "Ca 47%, O 46%"}, {"frequency_cm-1": 203, "symmetry": "A″", "area_percent_of_strongest": 9, "kinetic_energy_and_motion": "O 61%, Ca 27%"}, {"frequency_cm-1": 222, "symmetry": "A″", "area_percent_of_strongest": 10, "kinetic_energy_and_motion": "O 61%, Ca 27%; shifts BO₃ groups"}, {"frequency_cm-1": 226, "symmetry": "A′", "area_percent_of_strongest": 25, "kinetic_energy_and_motion": "O 78%"}, {"frequency_cm-1": 237, "symmetry": "A′", "area_percent_of_strongest": 19, "kinetic_energy_and_motion": "O 63%, Ca 28%"}, {"frequency_cm-1": 238, "symmetry": "A′", "area_percent_of_strongest": 16, "kinetic_energy_and_motion": "O 73%"}, {"frequency_cm-1": 243, "symmetry": "A″", "area_percent_of_strongest": 12, "kinetic_energy_and_motion": "O 52%, Ca 42%"}, {"frequency_cm-1": 247, "symmetry": "A′", "area_percent_of_strongest": 20, "kinetic_energy_and_motion": "O 49%, Ca 48%"}, {"frequency_cm-1": 264, "symmetry": "A′", "area_percent_of_strongest": 11, "kinetic_energy_and_motion": "Ca 48%, O 46%"}, {"frequency_cm-1": 265, "symmetry": "A″", "area_percent_of_strongest": 9, "kinetic_energy_and_motion": "O 76%, Ca 22%; turns BO₃ groups"}, {"frequency_cm-1": 271, "symmetry": "A″", "area_percent_of_strongest": 15, "kinetic_energy_and_motion": "O 72%, Ca 26%; turns BO₃ groups"}, {"frequency_cm-1": 282, "symmetry": "A′", "area_percent_of_strongest": 23, "kinetic_energy_and_motion": "O 47%, Ca 46%"}, {"frequency_cm-1": 287, "symmetry": "A′", "area_percent_of_strongest": 10, "kinetic_energy_and_motion": "O 47%, Ca 33%"}, {"frequency_cm-1": 289, "symmetry": "A″", "area_percent_of_strongest": 2, "kinetic_energy_and_motion": "O 61%, Ca 28%"}, {"frequency_cm-1": 292, "symmetry": "A″", "area_percent_of_strongest": 7, "kinetic_energy_and_motion": "O 58%, Ca 34%"}, {"frequency_cm-1": 293, "symmetry": "A′", "area_percent_of_strongest": 15, "kinetic_energy_and_motion": "O 65%, Ca 31%"}, {"frequency_cm-1": 307, "symmetry": "A′", "area_percent_of_strongest": 14, "kinetic_energy_and_motion": "O 49%, Ca 44%"}, {"frequency_cm-1": 308, "symmetry": "A″", "area_percent_of_strongest": 26, "kinetic_energy_and_motion": "O 71%, Ca 23%"}, {"frequency_cm-1": 325, "symmetry": "A″", "area_percent_of_strongest": 16, "kinetic_energy_and_motion": "Ca 59%, O 36%"}, {"frequency_cm-1": 326, "symmetry": "A′", "area_percent_of_strongest": 18, "kinetic_energy_and_motion": "O 57%, Ca 41%"}, {"frequency_cm-1": 345, "symmetry": "A′", "area_percent_of_strongest": 100, "kinetic_energy_and_motion": "O 96%; stretches La–O"}, {"frequency_cm-1": 385, "symmetry": "A″", "area_percent_of_strongest": 9, "kinetic_energy_and_motion": "O 90%"}, {"frequency_cm-1": 446, "symmetry": "A′", "area_percent_of_strongest": 18, "kinetic_energy_and_motion": "O 93%; stretches La–O"}, {"frequency_cm-1": 587, "symmetry": "A″", "area_percent_of_strongest": 3, "kinetic_energy_and_motion": "O 89%; bends BO₃ groups"}, {"frequency_cm-1": 592, "symmetry": "A″", "area_percent_of_strongest": 4, "kinetic_energy_and_motion": "O 90%; bends BO₃ groups"}, {"frequency_cm-1": 594, "symmetry": "A′", "area_percent_of_strongest": 4, "kinetic_energy_and_motion": "O 89%; bends BO₃ groups"}, {"frequency_cm-1": 603, "symmetry": "A′", "area_percent_of_strongest": 11, "kinetic_energy_and_motion": "O 92%; bends BO₃ groups"}, {"frequency_cm-1": 609, "symmetry": "A″", "area_percent_of_strongest": "<1", "kinetic_energy_and_motion": "O 93%; bends BO₃ groups"}, {"frequency_cm-1": 624, "symmetry": "A′", "area_percent_of_strongest": 3, "kinetic_energy_and_motion": "O 90%; bends BO₃ groups"}, {"frequency_cm-1": 736, "symmetry": "A′", "area_percent_of_strongest": "<1", "kinetic_energy_and_motion": "B 80%, O 20%; bends BO₃ groups"}, {"frequency_cm-1": 751, "symmetry": "A″", "area_percent_of_strongest": "<1", "kinetic_energy_and_motion": "B 81%, O 19%; bends BO₃ groups"}, {"frequency_cm-1": 753, "symmetry": "A′", "area_percent_of_strongest": 1, "kinetic_energy_and_motion": "B 80%, O 20%; bends BO₃ groups"}, {"frequency_cm-1": 931, "symmetry": "A″", "area_percent_of_strongest": 1, "kinetic_energy_and_motion": "O 99%; stretches B–O symmetrically"}, {"frequency_cm-1": 932, "symmetry": "A′", "area_percent_of_strongest": 76, "kinetic_energy_and_motion": "O 99%; stretches B–O symmetrically"}, {"frequency_cm-1": 939, "symmetry": "A′", "area_percent_of_strongest": 27, "kinetic_energy_and_motion": "O 100%; stretches B–O symmetrically"}, {"frequency_cm-1": 1218, "symmetry": "A′", "area_percent_of_strongest": 4, "kinetic_energy_and_motion": "B 75%, O 24%; stretches B–O antisymmetrically"}, {"frequency_cm-1": 1248, "symmetry": "A″", "area_percent_of_strongest": "<1", "kinetic_energy_and_motion": "B 75%, O 25%; stretches B–O antisymmetrically"}, {"frequency_cm-1": 1251, "symmetry": "A′", "area_percent_of_strongest": "<1", "kinetic_energy_and_motion": "B 73%, O 27%; stretches B–O antisymmetrically"}, {"frequency_cm-1": 1279, "symmetry": "A″", "area_percent_of_strongest": 3, "kinetic_energy_and_motion": "B 74%, O 26%; stretches B–O antisymmetrically"}, {"frequency_cm-1": 1294, "symmetry": "A′", "area_percent_of_strongest": 10, "kinetic_energy_and_motion": "B 73%, O 27%; stretches B–O antisymmetrically"}, {"frequency_cm-1": 1342, "symmetry": "A″", "area_percent_of_strongest": 1, "kinetic_energy_and_motion": "B 71%, O 29%; stretches B–O antisymmetrically"}], "optical_modes_by_where_symmetry_allows_them": {"Raman and infrared": "27A′ + 24A″"}, "mean_electronic_permittivity": 3.05}, "ground_state": {"method": "r²SCAN", "program": "dft", "energy_above_hull_meV_per_atom": 1, "magnetic_order": "none"}, "notes_on_the_results": {"notes": ["Its lines under 50 cm⁻¹ aren't counted among the strongest, in the shares or in the efficiencies. They lie close to the laser's own line, and their areas go nearly as the inverse square of an unsure frequency. As calculated, and in percent of the strongest line above 50 cm⁻¹, the area is 116 at 23 cm⁻¹.", "The line at 932 cm⁻¹ is 76% as strong as the strongest, so the calculation's error could make them change places.", "In the vibration at 345 cm⁻¹, with the largest move of an atom taken as 0.1 Å, the first-order changes of length include −0.08 to +0.09 Å for La–O (2.30 to 2.55 Å long, and changing most at 2.32).", "Polar modes are given at their transverse frequencies, with only the Raman area that is scattered within about 15 cm⁻¹ of those. Their longitudinal and oblique waves scatter at other frequencies, up to 1354 cm⁻¹, and are left out of the lines, the total and the shares."]}, "run_times": {"this_property": ["r²SCAN DFPT Γ-point phonons, permittivity and Born charges with their ground state (18 atoms, 48 k-points, further k-points of its own for the field's response): 48 s on 16 vCPUs (AMD EPYC).", "r²SCAN DFPT Raman tensors and χ⁽²⁾ with their ground state (18 atoms, 20 k-points, 54-point k-mesh for the density and further k-points of its own for the field's response): 89 s on 16 vCPUs (AMD EPYC).", "Together these used 37 vCPU-minutes."]}}